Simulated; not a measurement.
{"formula": "TiCrGe", "space_group": "P-62m", "property": "relaxed structure and formation energy", "method": {"name": "r²SCAN", "program": "dft", "known_error": "On magnetic metals in our tests, it missed measured formation enthalpies by 0.08 eV per atom and volumes by 2% on average. Its competing phases and elements may have used any of our builds. Put on one zero, their energies agreed within 0.13 meV per atom in nine of ten, but about one magnetic run in fifty ended in another state."}, "notes": ["A learned potential took the relaxation's first steps, and DFT finished it. No distortion of lower symmetry was looked for, except any that an order of spins or orbitals brings, so the crystal may be unstable against one.", "The hull is built from a list of measured and predicted phases of these elements, in the same method. Most of those were relaxed by a learned potential and then loosely by DFT, which in a few left the potential's cell as it was.", "In our tests the cohesive energies of 22 transition metals missed by 0.4 eV per atom on average, and a compound carries its elements' errors in proportion.", "The states at the Fermi level are averaged over about 0.1 eV.", "A label such as Ge1 counts that element's sites, in the structure's order.", "The formation energy is relative to ω-Ti (lower in r²SCAN than its usual form), antiferromagnetic bcc Cr and diamond Ge.", "r²SCAN puts the magnetic metals Cr, Fe and Co too low in energy beside many of their compounds, so one that has been made can seem unstable, most of all where that element is among its competing phases. In our tests, the formation energies of CoSb, Co₂P, Zr₂Co, HfCo₂, FeGe, FeSi and Cr₃Si lay about 0.1 to 0.2 eV per atom above measured ones, but those of Pt's alloys with Cr or Fe (CrPt₃, FePt, FePt₃ and Fe₃Pt) lay about as far below.", "r²SCAN can give a metal moments that are too large, or that the real one lacks, and can choose the wrong order."], "caution": "Some of these results are doubtful; see the notes after them.", "values": {"formation_energy_eV_per_atom": -0.439, "energy_above_hull_meV_per_atom": 8, "cohesive_energy_eV_per_atom": 4.46, "band_gap_eV": 0.0, "states_at_fermi_level_per_eV_per_atom": 0.42, "unenhanced_sommerfeld_coefficient_mJ_per_K2_per_mol_of_atoms": 1.0, "density_g_per_cm3": 6.34, "volume_Å3_per_atom": 15.06, "magnetic_order": "ferrimagnetic", "kind_of_order_is_decided_in_this_method": true, "net_moment_μB_per_formula_unit": 1.74, "dimensions_of_bonding": 3, "is_polar": false, "nearest_neighbours_Å": {"Cr–Ge": 2.44, "Ti–Ge": 2.68}, "neighbours": {"Ti": "5 Ge (4 at 2.68 and 1 at 2.73 Å), 6 Cr (2 at 2.86 and 4 at 2.97 Å) and 6 Ti (4 at 3.47 and 2 at 3.55 Å)", "Cr": "4 Ge (2 at 2.44 and 2 at 2.53 Å), 6 Ti (2 at 2.86 and 4 at 2.97 Å) and 2 Cr at 2.88 Å", "Ge1": "6 Cr at 2.44 Å and 3 Ti at 2.73 Å", "Ge2": "3 Cr at 2.53 Å and 6 Ti at 2.68 Å"}, "shortest_distances_of_other_pairs_Å": {"Ge–Ge": 3.55}, "lowest_mixture_of_other_formulas": [{"formula": "Ti4Cr2Ge5", "space_group": "Ibam", "share_of_atoms": 0.407, "formation_energy_eV_per_atom": -0.494, "structure_is_from": "the Materials Project"}, {"formula": "Ti5Ge4", "space_group": "Pnma", "share_of_atoms": 0.333, "formation_energy_eV_per_atom": -0.737, "structure_is_from": "the Materials Project"}, {"formula": "Cr", "share_of_atoms": 0.259}], "energy_above_that_mixture_meV_per_atom": 8}, "structure": {"cell": {"a": 6.636, "c": 3.554}, "sites": [["Ti", "3f", 0.4109, 0, 0], ["Cr", "3g", 0.749, 0, 0.5], ["Ge", "1a", 0, 0, 0], ["Ge", "2d", "1/3", "2/3", 0.5]], "relaxed_in": "r²SCAN", "before_relaxation": {"source": "a calculated one from the Open Quantum Materials Database", "space_group": "P-62m", "cell": {"a": 6.643, "c": 3.462}, "sites": [["Ti", "3f", 0.4083, 0, 0], ["Cr", "3g", 0.7464, 0, 0.5], ["Ge", "1a", 0, 0, 0], ["Ge", "2d", "1/3", "2/3", 0.5]]}}, "notes_on_the_results": {"notes": ["Another structure of this formula, one from OQMD in space group Pnma, lies 2 meV per atom below the crystal, which counts as a tie, and has nearly the same volume."]}, "run_times": {"relaxation_and_ground_state": ["The learned potential PET-OMat, first guess at the structure, which DFT may not use (9 atoms): 10 s on 4 vCPUs (Intel Xeon).", "r²SCAN single point, 2 runs (9 atoms, spin-polarised): 37 s (112 k-points) and 50 s (396 k-points, light settings) on 4 vCPUs (AMD EPYC).", "r²SCAN relaxation, 5 runs (spin-polarised): from 11 s (9 atoms, 396 k-points, 2 steps) to 42 s (18 atoms, 144 k-points, 6 steps) on 16 vCPUs (AMD EPYC), summing to 2.5 min.", "r²SCAN single point, 5 runs (9 atoms): from 12 s (396 k-points, light settings) to 48 s (896 k-points, spin-polarised) on 4 vCPUs (AMD EPYC), summing to 2.5 min.", "r²SCAN single point, 10 runs (spin-polarised): from 14 s (18 atoms, 6×6×6 k-mesh, light settings) to 48 s (18 atoms, 360 k-points) on 16 vCPUs (AMD EPYC), summing to 4.6 min.", "r²SCAN single point with band energies (9 atoms, 896 k-points, bands at 158 k-points, spin-polarised): 23 s on 16 vCPUs (AMD EPYC).", "Together these used 2.3 vCPU-hours."]}}